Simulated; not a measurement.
{"defect": "a vacancy of O", "place": "1.1 Å into the amorphous Al₂O₃ from interface 1, the upper cation-terminated (001) face of InP under Al₂O₃", "stack": "Al₂O₃ on In-terminated InP(001)", "series": ["the O vacancy in a stack of Al₂O₃ on In-terminated InP(001), by its depth at interface 1, the upper cation-terminated (001) face of InP under Al₂O₃"], "model": "The clean cell has 262 atoms and is 11.8 × 11.8 Å in the plane. It repeats 19 Å of InP and 13 Å of amorphous Al₂O₃, with no vacuum. The cell is a periodic stack of 19 Å of InP(001), at its own r²SCAN lattice in the plane, and 13 Å of amorphous Al₂O₃, of about 3.2 g/cm³. The channel's two faces have 34 In–O and 2 In–H bonds. The film has just enough oxygen to close every shell. The learned potentials NEP89 and PET-MAD melted the film and cooled it over about 140 ps, with restraints that kept the faces' chosen bonds, the layers and a small dipole, and kept it from crystallising. It was chosen from several such quenches for a clean gap and a weak field in the channel, in r²SCAN, as Al₂O₃ on cation-terminated In₀.₅Ga₀.₅As(001), whose elements were then changed. r²SCAN made and undid 12 defects in it, to let it settle, and relaxed its atoms and its period. A real interface has many local structures, and this is only one model. The disorder of so small a cell leaves a built-in field of about 0.5 V/nm in the film, in HSE06, which shifts its levels with depth.", "method": "Plane-wave PAW DFT in our DFT code, with waves that fade out about a cutoff of 510 eV and end at 561, the one k-point (¼, ¼, ¼) and 0.01 eV of Gaussian smearing. The meta-GGA r²SCAN and the screened hybrid HSE06 each relaxed all the atoms, at a fixed lattice. The learned potential PET-MAD, which knows no charge, relaxed 50 starts near this site and proposed 18 forms. Rough neutral single points, and then the relaxed states' orbitals, suggested which charges could be stable with the Fermi level between about -1.6 and 2.9 eV on HSE06's scale below. No charge past ±4 was tried, nor past ±2 in a cell that differs from the clean one only by an O atom or an added H. r²SCAN relaxed the likeliest forms, and some that were built by rule, with the charge +2, +1 or 0. In each charge that it held, it also relaxed any new form among the lowest two that another learned potential found from those forms and 32 or more distortions. That search had two rounds, whose starts and forms are counted together, repeats included. The second had more and other distortions, and handed up to twice as many forms to r²SCAN. HSE06 relaxed the lowest of them and further starts, with the charge +2, +1 or 0. Each charge's lowest state was then solved again, in every functional, with a free spin and a search for lower electronic states. A charge counts only if it stays at the defect. Its periodic images are removed by this study's own solution of Komsa and Pasquarello's model, with a Gaussian charge and a fitted dipole between layers of calculated permittivity, lined up at the far atoms. As a check, HSE06 relaxed each state again in a cell of twice the area, without that search. A layer's band edges are calculated apart, in the same functional on a k-mesh, and lined up by the potential at its inner atoms. They are the bulk material's, and lack a thin layer's confinement, though a monolayer's are those of the lone sheet. A crystal's have r²SCAN's shift from spin–orbit coupling, which nothing else has, and a glass's lie in the tails of its bands. No energy has vibrations or temperature.", "known_errors": "Against 10 measured levels of dangling bonds at Si and SiC under SiO₂, HSE06 was 0.58 eV off on average (28% of the gap). That failed our check, as it did no better between like cases than predicting no change. On Si its +1/0 levels were on average 0.31 eV too low (28%), and its 0/−1 levels 0.13 eV too high (12%). On SiC those of a C adatom over a second-layer C, which may not be the measured centre, were 2.01 eV too high (62%). Against 46 measured levels of main-group defects in bulk crystals, placed in the middle of such stacks' channels, HSE06 gave a value for 43, and was 0.13 eV off on average (7% of the gap). That missed our marks, but beat predicting no change between like cases. Against 24 measured levels of transition metals placed likewise, HSE06 was 0.18 eV off on average (13% of the gap). That passed our check. Against 9 measured levels in insulators, which are less surely assigned, HSE06 gave a value for 7, and was 0.54 eV off on average (8% of the insulator's calculated gap), mostly too low. That missed our marks, but beat predicting no change between like cases. Against 36 measured valence offsets at insulators, HSE06 was 0.73 eV off on average (36% of their size), mostly too low. That missed our marks, but beat predicting no change between like cases. HSE06's isotropic hyperfine couplings were a median of 22% from 9 measured ones. That missed our marks, but beat predicting no change between like cases. This stack's HSE06 barrier for electrons from the valence edge of InP into amorphous Al₂O₃, as a mean over its interfaces, is 0.16 eV (4%) over the median of 2 laboratories' measurements, which span 0.6 eV. A 4×4 k-mesh moved r²SCAN's formation energies of seven defects by up to 0.03 eV (about 1%) in a stack on Si that is 12 Å wide, and a Si vacancy's by 0.18 eV (about 5%) in one of 11 Å. The search for forms had one round unless the method says two, and it can miss a lower one, above all in a glass. After one round, a harder search put some charge over 0.1 eV lower in r²SCAN in 18 of 70 random defects, by 0.55 eV on average (19% of those formation energies) and up to 1.3. After two, a third round did so in 8 of 50 others, by 0.47 eV on average (23% of those formation energies) and up to 1.0. A state with fewer than two unpaired electrons had our DFT code's light search for lower electronic states, and its standard one lowered none of 180 such states. In 139 defects, VASP's r²SCAN levels on the same structures differed by 0.02 eV on average (0.8% of the first layer's HSE06 gap).", "notes": ["No vacancy was annealed. An ionic glass can close up around an ionised one, so charge +2 may reach lower forms, which would raise its levels. In two bulk cells of amorphous IGZO, anneals gained 0.5 to 0.9 eV, though much of that may have been the glass's own ageing.", "The defect may have further levels in its own layer's wider gap, since a charge whose orbital lies in the bands of InP can't be kept on it here."], "conventions": "Edges, levels and orbitals count from each functional's own valence edge of InP, where that layer comes nearest to the defect. A formation energy has the Fermi level there, and exchanges atoms with O₂ molecules. Atoms keep their numbers in the clean stack. The near atoms' places count from the defect's centre, with z across the layers. Each is at its periodic image nearest that, so a bond may cross the cell's edge. An IAO charge is an atom's charge in our DFT code's intrinsic atomic orbitals. A distortion includes any shift of whole layers against each other, which so small a cell can exaggerate.", "the_site_in_the_clean_stack_in_HSE06": {"atoms": [{"atom": "O113", "bonds_angstrom": ["Al 1.777", "Al 1.841", "In 2.186"], "bond_angles_degrees": [101.7, 115.3, 127.8], "iao_charge": -0.88}], "distances_between_its_neighbours_angstrom": [3.08, 3.25, 3.41]}, "band_edges_eV": {"HSE06": {"InP": {"valence": 0.0, "conduction": 1.32}, "amorphous Al₂O₃": {"valence": -1.66, "conduction": 3.77}}, "HISS": {"InP": {"valence": 0.0, "conduction": 1.7}, "amorphous Al₂O₃": {"valence": -2.13, "conduction": 4.38}}, "TASK": {"InP": {"valence": 0.0, "conduction": 1.78}, "amorphous Al₂O₃": {"valence": -1.19, "conduction": 4.92}}, "r²SCAN": {"InP": {"valence": 0.0, "conduction": 1.0}, "amorphous Al₂O₃": {"valence": -1.1, "conduction": 3.28}}, "G₀W₀ from HSE06, in the bulk crystal, on HSE06's scale, with no like correction to the defect's levels": {"known_error": "G₀W₀'s edges aren't shown to be better than the hybrids'. It has no vertex terms or vibrations, its gap of Si is 1.41 eV, or 26% over the 1.12 measured at room temperature, and a start from r²SCAN made seven crystals' gaps 6 to 15% narrower.", "InP": {"valence": -0.57, "conduction": 0.9}}}, "lowest held charges as the Fermi level rises through the gap of InP": {"HSE06": ["+2", "+1", "0"], "HISS": ["+2", "+1", "0"], "TASK": ["+2", "+1", "0"], "r²SCAN": ["+2", "+1", "0"]}, "charge_transition_levels": [{"charges": "+2/+1", "eV": {"HSE06": 0.97, "HISS": 1.1, "TASK": 0.8, "r²SCAN": 0.71}, "against InP": {"in the gap": ["HSE06", "HISS", "TASK", "r²SCAN"]}, "in_HSE06": {"both_charges_can_be_the_lowest": true, "mass_weighted_distortion_angstrom_root_u": 6.4, "note": "The two charges differ in their bonds, so the distortion and any relaxation energy include that rebonding, which may have a barrier.", "from the edges of InP, eV": {"over_valence": 0.97, "under_conduction": 0.35}, "from the edges of amorphous Al₂O₃, eV": {"over_valence": 2.63, "under_conduction": 2.81}, "at the fixed atoms of charge +2": {"vertical_level_eV": 1.54, "relaxation_energy_eV": 0.58}, "at the fixed atoms of charge +1": {"vertical_level_eV": 0.34, "relaxation_energy_eV": 0.63}, "eV in a cell of twice the area": 0.93}}, {"charges": "+1/0", "eV": {"HSE06": 1.16, "HISS": 1.38, "TASK": 1.23, "r²SCAN": 0.93}, "against InP": {"in the gap": ["HSE06", "HISS", "TASK", "r²SCAN"]}, "in_HSE06": {"both_charges_can_be_the_lowest": true, "mass_weighted_distortion_angstrom_root_u": 6.4, "from the edges of InP, eV": {"over_valence": 1.16, "under_conduction": 0.16}, "from the edges of amorphous Al₂O₃, eV": {"over_valence": 2.82, "under_conduction": 2.61}, "at the fixed atoms of charge +1": {"vertical_level_eV": 1.66, "relaxation_energy_eV": 0.5}, "at the fixed atoms of charge 0": {"vertical_level_eV": 0.53, "relaxation_energy_eV": 0.64}, "eV in a cell of twice the area": 1.17}}], "U = E(q+1) + E(q−1) − 2E(q), in eV, by q": {"+1": {"HSE06": 0.19, "HISS": 0.28, "TASK": 0.42, "r²SCAN": 0.22}}, "charge_states": [{"charge": "+2", "formation_energy_eV": {"HSE06": 2.24, "HISS": 2.19, "r²SCAN": 3.07}, "in_HSE06": {"net_spin_moment_mu_B": 0, "atoms": [{"atom": "Al180", "bonds_angstrom": {"O235": 1.736, "O112": 1.771, "O211": 1.789, "O238": 1.918}, "bond_angles_degrees": [81.7, 83.2, 111.3, 117.1, 125.1, 126.8], "iao_charge": 1.36, "iao_charge_in_the_clean_stack": 1.35}, {"atom": "Al210", "bonds_angstrom": {"O176": 1.803, "O217": 1.811, "O110": 1.836, "O167": 1.868, "O134": 1.932}, "iao_charge": 1.33, "iao_charge_in_the_clean_stack": 1.27}, {"atom": "In101", "bonds_angstrom": {"O108": 2.05, "P95": 2.485, "P90": 2.598}, "bond_angles_degrees": [103.3, 122.6, 124.2], "iao_charge": 0.81, "iao_charge_in_the_clean_stack": 0.97}, {"atom": "In99", "bonds_angstrom": {"O105": 2.042, "O111": 2.144, "P89": 2.498, "P96": 2.735}, "bond_angles_degrees": [82.7, 102.9, 104.4, 113.4, 114.4, 138.3], "iao_charge": 0.92, "iao_charge_in_the_clean_stack": 1.0}, {"atom": "O184", "bonds_angstrom": {"Al202": 1.726, "Al207": 1.836, "Al143": 1.936}, "bond_angles_degrees": [88.9, 125.8, 142.3], "iao_charge": -0.91, "iao_charge_in_the_clean_stack": -0.9}, {"atom": "O235", "bonds_angstrom": {"Al180": 1.736, "Al177": 1.778}, "bond_angles_degrees": [157.4], "iao_charge": -0.92, "iao_charge_in_the_clean_stack": -0.89}], "distances_across_the_defect_angstrom": {"Al210–In101": 4.43, "Al180–Al210": 4.49, "Al180–In101": 4.84}, "new_bonds_angstrom": {"Al143–O184": 1.94, "Al180–O238": 1.92}, "broken_bonds_angstrom": {"In99–O184": 3.01, "In101–O235": 3.65}, "largest_move_of_a_host_atom_angstrom": {"within 5 Å": 1.02, "beyond": 0.48}, "localised_orbitals": [{"eV": 1.4, "spin": "both", "filling": 0.0, "share_on_the_near_atoms": 0.42, "largest_shares": {"In101": 0.21, "P90": 0.09, "P95": 0.08, "O108": 0.05}}], "included_correction_for_periodic_images_eV": 0.25, "near_atoms_angstrom": {"Al210": [0.08, 1.84, 1.18], "O217": [-0.05, 0.43, 2.3], "O110": [0.06, 2.62, -0.49], "O167": [1.92, 1.57, 1.27], "Al180": [-0.72, -2.56, 0.84], "O235": [0.92, -2.65, 0.28], "O112": [-1.99, -2.39, -0.38], "O107": [-2.7, 1.35, -0.86], "In101": [2.47, -0.21, -1.94], "In98": [-1.2, 2.2, -2.08], "O211": [-1.23, -1.87, 2.41], "O134": [-1.74, 2.37, 1.57], "P90": [0.46, 0.77, -3.27], "Al138": [1.61, 0.33, 2.98], "Al245": [-1.49, -0.25, 3.13], "O149": [2.95, -0.54, 2.27], "O108": [3.66, 0.88, -0.68], "O176": [0.46, 3.46, 1.88], "Al177": [2.61, -3.2, 0.22], "O238": [-1.83, -4.03, 1.39], "Al143": [-3.31, -3.78, 0.1], "P95": [3.38, -1.94, -3.48], "O111": [-3.63, 4.05, 0.14], "O105": [-2.87, -4.68, -1.33], "P89": [-2.55, 3.89, -3.33], "Al202": [-3.89, 4.97, 1.62], "In99": [-3.7, 5.29, -1.61], "O184": [-4.15, -5.23, 1.06], "Al207": [-5.3, -4.01, 1.82], "P96": [-5.55, -5.1, -3.03]}}, "change of HSE06's formation energy in a cell of twice the area, eV": 0.05, "higher_forms_without_the_electronic_search": {"r²SCAN": [{"eV_higher": 0.38, "net_spin_moment_mu_B": 0, "new_bonds_angstrom": {"O146–Al245": 1.88, "Al180–O217": 1.85}, "broken_bonds_angstrom": {"Al163–O212": 2.38, "O217–Al245": 2.79}}]}}, {"charge": "+1", "formation_energy_eV": {"HSE06": 3.21, "HISS": 3.29, "r²SCAN": 3.78}, "in_HSE06": {"net_spin_moment_mu_B": 1, "atoms": [{"atom": "Al180", "bonds_angstrom": {"O235": 1.721, "O112": 1.767, "O211": 1.795, "O238": 1.913}, "bond_angles_degrees": [81.9, 83.2, 111.4, 118.5, 124.5, 124.8], "iao_charge": 1.36, "iao_charge_in_the_clean_stack": 1.35}, {"atom": "Al210", "bonds_angstrom": {"O176": 1.81, "O217": 1.815, "O110": 1.833, "O167": 1.877, "O134": 1.941}, "iao_charge": 1.32, "iao_charge_in_the_clean_stack": 1.27}, {"atom": "In101", "bonds_angstrom": {"O108": 2.159, "P95": 2.615, "P90": 2.739}, "bond_angles_degrees": [91.9, 109.5, 120.3], "iao_charge": 0.55, "iao_charge_in_the_clean_stack": 0.97}, {"atom": "In99", "bonds_angstrom": {"O105": 2.045, "O111": 2.161, "P89": 2.498, "P96": 2.733}, "bond_angles_degrees": [83.7, 101.8, 104.8, 111.6, 112.6, 140.9], "iao_charge": 0.91, "iao_charge_in_the_clean_stack": 1.0}, {"atom": "O184", "bonds_angstrom": {"Al202": 1.72, "Al207": 1.834, "Al143": 1.944}, "bond_angles_degrees": [88.9, 126.8, 141.4], "iao_charge": -0.91, "iao_charge_in_the_clean_stack": -0.9}, {"atom": "O235", "bonds_angstrom": {"Al180": 1.721, "Al177": 1.772}, "bond_angles_degrees": [164.0], "iao_charge": -0.92, "iao_charge_in_the_clean_stack": -0.89}], "distances_across_the_defect_angstrom": {"Al210–In101": 4.04, "Al180–In101": 4.4, "Al180–Al210": 4.5}, "new_bonds_angstrom": {"Al143–O184": 1.94, "Al180–O238": 1.91, "O209–Al233": 2.21}, "broken_bonds_angstrom": {"In99–O184": 3.02, "In101–O235": 3.35}, "largest_move_of_a_host_atom_angstrom": {"within 5 Å": 1.06, "beyond": 0.48}, "hirshfeld_spins": {"In101": 0.43, "P90": 0.1, "P95": 0.09}, "hyperfine_couplings_MHz": [{"atom": "In101", "isotope": "In-115", "isotropic": 6247.0, "principal_values": [6155.6, 6161.5, 6423.8]}, {"atom": "P90", "isotope": "P-31", "isotropic": 357.1, "principal_values": [323.8, 328.6, 419.0]}, {"atom": "P95", "isotope": "P-31", "isotropic": 163.7, "principal_values": [126.8, 130.1, 234.2]}, {"atom": "In85", "isotope": "In-115", "isotropic": 83.3, "principal_values": [75.7, 77.4, 96.8]}], "localised_orbitals": [{"eV": 0.46, "spin": "up", "filling": 1.0, "share_on_the_near_atoms": 0.64, "largest_shares": {"In101": 0.36, "P90": 0.12, "P95": 0.1, "O108": 0.06}}, {"eV": 1.59, "spin": "down", "filling": 0.0, "share_on_the_near_atoms": 0.49, "largest_shares": {"In101": 0.28, "P90": 0.08, "P95": 0.07, "O108": 0.05}}], "included_correction_for_periodic_images_eV": 0.08, "near_atoms_angstrom": {"Al210": [0.09, 1.83, 1.15], "O217": [-0.02, 0.42, 2.29], "O110": [0.05, 2.61, -0.51], "In101": [2.19, -0.32, -1.56], "O167": [1.95, 1.58, 1.28], "Al180": [-0.7, -2.6, 0.86], "O235": [0.93, -2.77, 0.35], "O112": [-1.95, -2.43, -0.38], "O107": [-2.72, 1.36, -0.9], "In98": [-1.21, 2.2, -2.13], "O211": [-1.22, -1.88, 2.42], "O134": [-1.73, 2.35, 1.56], "Al138": [1.63, 0.34, 2.96], "P90": [0.42, 0.79, -3.33], "Al245": [-1.46, -0.25, 3.12], "O149": [2.98, -0.53, 2.27], "O108": [3.72, 0.89, -0.65], "O176": [0.44, 3.45, 1.87], "Al177": [2.64, -3.25, 0.22], "O238": [-1.82, -4.05, 1.42], "Al143": [-3.28, -3.8, 0.11], "P95": [3.24, -1.82, -3.43], "O111": [-3.62, 4.04, 0.13], "O105": [-2.88, -4.7, -1.33], "P89": [-2.59, 3.91, -3.34], "Al202": [-3.85, 4.96, 1.62], "In99": [-3.77, 5.29, -1.63], "O184": [-4.13, -5.24, 1.09], "Al207": [-5.26, -4.02, 1.84], "P96": [-5.6, -5.06, -3.04]}}, "change of HSE06's formation energy in a cell of twice the area, eV": 0.01, "higher_forms_without_the_electronic_search": {"r²SCAN": [{"eV_higher": 0.48, "net_spin_moment_mu_B": 1, "new_bonds_angstrom": {"In97–O112": 2.25, "Al143–O184": 1.79, "O146–Al245": 1.87, "Al180–O217": 1.87, "O209–Al233": 2.19}, "broken_bonds_angstrom": {"P94–In97": 3.27, "In99–O184": 3.13, "In101–O235": 3.05, "O112–Al143": 3.23, "O217–Al245": 2.77}}, {"eV_higher": 0.53, "net_spin_moment_mu_B": 1, "new_bonds_angstrom": {"O146–Al245": 1.88, "Al180–O217": 1.88}, "broken_bonds_angstrom": {"In101–O235": 3.05, "O217–Al245": 2.79}}]}}, {"charge": "0", "formation_energy_eV": {"HSE06": 4.37, "HISS": 4.67, "r²SCAN": 4.71}, "in_HSE06": {"net_spin_moment_mu_B": 0, "atoms": [{"atom": "Al180", "bonds_angstrom": {"O235": 1.711, "O112": 1.765, "O211": 1.803, "O238": 1.913}, "bond_angles_degrees": [81.9, 83.0, 111.4, 120.1, 120.8, 125.0], "iao_charge": 1.35, "iao_charge_in_the_clean_stack": 1.35}, {"atom": "Al210", "bonds_angstrom": {"O176": 1.82, "O217": 1.822, "O110": 1.836, "O167": 1.888, "O134": 1.958}, "iao_charge": 1.29, "iao_charge_in_the_clean_stack": 1.27}, {"atom": "In101", "bonds_angstrom": {"O108": 2.329, "P95": 2.852, "P90": 2.884}, "bond_angles_degrees": [80.4, 96.5, 115.0], "iao_charge": 0.34, "iao_charge_in_the_clean_stack": 0.97}, {"atom": "In99", "bonds_angstrom": {"O105": 2.052, "O111": 2.178, "P89": 2.501, "P96": 2.734}, "bond_angles_degrees": [84.3, 100.7, 105.4, 109.8, 111.1, 143.3], "iao_charge": 0.9, "iao_charge_in_the_clean_stack": 1.0}, {"atom": "O184", "bonds_angstrom": {"Al202": 1.716, "Al207": 1.832, "Al143": 1.947}, "bond_angles_degrees": [89.0, 127.7, 140.6], "iao_charge": -0.91, "iao_charge_in_the_clean_stack": -0.9}, {"atom": "O235", "bonds_angstrom": {"Al180": 1.711, "Al177": 1.769}, "bond_angles_degrees": [170.5], "iao_charge": -0.93, "iao_charge_in_the_clean_stack": -0.89}], "distances_across_the_defect_angstrom": {"Al210–In101": 3.6, "Al180–In101": 4.03, "Al180–Al210": 4.52}, "new_bonds_angstrom": {"Al143–O184": 1.95, "Al180–O238": 1.91, "O209–Al233": 2.2}, "broken_bonds_angstrom": {"In99–O184": 3.03, "In101–O235": 3.22}, "largest_move_of_a_host_atom_angstrom": {"within 5 Å": 1.07, "beyond": 0.54}, "localised_orbitals": [{"eV": 0.68, "spin": "both", "filling": 1.0, "share_on_the_near_atoms": 0.65, "largest_shares": {"In101": 0.35, "P90": 0.13, "P95": 0.09}}], "included_correction_for_periodic_images_eV": -0.03, "near_atoms_angstrom": {"Al210": [0.1, 1.82, 1.12], "In101": [1.87, -0.28, -1.2], "O217": [0.0, 0.45, 2.31], "O110": [0.05, 2.62, -0.53], "Al180": [-0.69, -2.62, 0.85], "O167": [1.97, 1.63, 1.32], "O235": [0.94, -2.92, 0.4], "O112": [-1.93, -2.46, -0.39], "O107": [-2.75, 1.38, -0.94], "O211": [-1.21, -1.88, 2.41], "O134": [-1.74, 2.32, 1.53], "In98": [-1.22, 2.2, -2.17], "Al138": [1.66, 0.38, 2.96], "Al245": [-1.44, -0.25, 3.11], "P90": [0.36, 0.8, -3.41], "O149": [3.01, -0.49, 2.29], "O108": [3.76, 0.94, -0.61], "O176": [0.39, 3.46, 1.86], "Al177": [2.66, -3.29, 0.21], "O238": [-1.82, -4.05, 1.43], "P95": [3.08, -1.72, -3.35], "Al143": [-3.26, -3.81, 0.1], "O111": [-3.61, 4.05, 0.12], "O105": [-2.91, -4.71, -1.35], "P89": [-2.63, 3.93, -3.35], "Al202": [-3.83, 4.95, 1.61], "In99": [-3.84, 5.3, -1.65], "O184": [-4.12, -5.25, 1.1], "Al207": [-5.24, -4.01, 1.85], "P96": [-5.65, -5.03, -3.06]}}, "change of HSE06's formation energy in a cell of twice the area, eV": 0.02, "higher_forms_without_the_electronic_search": {"r²SCAN": [{"eV_higher": 0.67, "net_spin_moment_mu_B": 0, "new_bonds_angstrom": {"O146–Al245": 1.9, "Al180–O217": 1.91}, "broken_bonds_angstrom": {"In101–O235": 3.07, "O217–Al245": 2.69}}]}}], "to_add_to_HSE06's_formation_energies_eV": {"with O from amorphous Al₂O₃ that is in equilibrium with the element Al": -5.0}, "agreement_of_the_functionals": {"formation_energies_of_one_sign": "3 of 3"}, "run_times": ["r²SCAN relaxation in our DFT code (262 atoms): 101 s on 16 vCPUs (AMD EPYC).", "search of the defect's forms with the learned potential PET-MAD, 2 runs (261 atoms): 324 to 612 s each on 16 vCPUs (AMD EPYC).", "r²SCAN single point with a search for lower states in our DFT code (262 atoms): 168 s on 16 vCPUs (AMD EPYC).", "r²SCAN rough single points on the proposed forms in our DFT code, 3 runs (261 atoms): 52 to 257 s each on 16 vCPUs (AMD EPYC 9755, Intel Xeon 6975P-C, Intel Xeon Platinum 8488C).", "r²SCAN relaxation in our DFT code, 23 runs (261 to 262 atoms): 14 to 27 s each on one H100.", "relaxations with a learned potential, and not DFT, 6 runs (261 atoms): 5 to 17 s each on one shared H100.", "r²SCAN single point with a search for lower states in our DFT code, 3 runs (261 atoms): 15 to 24 s each on one H100.", "HSE06 relaxation in our DFT code (262 atoms): 233 s on 32 vCPUs (AMD EPYC).", "HSE06 single point with a search for lower states in our DFT code (262 atoms): 54 s on one H200.", "HSE06 relaxation in our DFT code, 6 runs (261 to 523 atoms): 23 to 122 s each on one H100.", "HSE06 single point with a search for lower states in our DFT code, 7 runs (261 atoms): 45 to 96 s each on one H100.", "HISS single point with a search for lower states in our DFT code, 3 runs (261 atoms): 64 to 128 s each on one H100.", "HISS single point with a search for lower states in our DFT code (262 atoms): 61 s on one H200.", "TASK single point with a search for lower states in our DFT code, 3 runs (261 atoms): 14 to 20 s each on one H100.", "TASK single point with a search for lower states in our DFT code (262 atoms): 163 s on 16 vCPUs (AMD EPYC).", "HSE06 relaxation in our DFT code (524 atoms): 54 s on one H200."]}